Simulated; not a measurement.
{"series": "Wet etching of Si(OH)F₂–CH₂SiH₃, with 3 further water molecules", "what_changes": "the etchant", "about": "These values are gathered from the members' own records, and the series may have further members that aren't given here. A pair of members is compared in the methods that have both. The methods disagree on it if two put it in opposite orders, each by more than any stated margin, and it's otherwise too close to tell if one is within that margin. Signs are counted likewise. A percentage is null where the mean size is within the margin. Agreement between methods doesn't show that they're right.", "quantities": [{"quantity": "the free-energy barrier at 25 °C, in kJ/mol, as the largest rise from the separate reactants, their complex or an intermediate", "methods_and_checks": ["Each cluster is a free molecule, whose name gives the bond that breaks after a dash, or as atoms 1 and 2 of its SMILES, and one step's rate isn't a film's etch rate. The functionals' values are def2-TZVPD single points by PySCF 2.15.1, in SMD water unless another continuum is named, on B3LYP-D4's structures, which a learned potential proposed, and with B3LYP-D4's vibrations. Any CCSD(T) is Psi4 1.11's DLPNO, with MP2's correction to the basis limit and ωB97M-V's solvation. The separate reactants are the cluster alone, and the etchant with its waters, each at 1 mol/L but for water, which is pure. Every method's barrier is along the path whose top is the lowest found by ωB97M-V, though it may start from a minimum beside that path, and every method's highest free energy is on that same path, which needn't be the lowest by the other methods. These calculations missed their check against measurements. ωB97M-V's barriers are 13 kJ/mol (17%) off on average for molecules in water, and order 49 of 53 clearly different pairs rightly, but its differences are about as far off as the measured ones are large. Against films' etch rates it's 27 kJ/mol (30%) off for Si, Ge and their compounds, and 44 (54%) too low for metals' oxides. It orders only 24 of 35 clear pairs of films rightly, and wrongly makes nitride faster than silica in dilute HF, and Ge slower than Si in H₂O₂.", {"for": ["OH⁻", "H₃O⁺ (hydrolysis)", "water, helped by NH₃", "water, helped by ethylenediamine", "OH⁻ with N(CH₃)₄⁺"], "about": "Water's own path also runs in such a bath, so a barrier above water's doesn't mean that this etchant slows the step."}, {"for": ["H₃O⁺ (hydrolysis)"], "about": "H₃O⁺ has to stay beside the bond, and one of its own few waters attacks, so its barrier is probably higher than in a bath. "}, {"for": ["two HF", "HF with H₃O⁺", "F⁻ with NH₄⁺", "OH⁻ with N(CH₃)₄⁺", "H₂O₂ with F⁻, as an oxidant", "H₂SO₅, as an oxidant"], "about": "The etchant's parts start together, and the cost of bringing them together from a dilute bath is left out."}, {"for": ["H₂O₂, as an oxidant", "HO₂⁻, as an oxidant", "peracetic acid, as an oxidant", "H₂O₂ with F⁻, as an oxidant", "H₂SO₅, as an oxidant"], "about": "In our oxidations by peroxides, ωB97M-V is on average 14 kJ/mol (about 12% of the barrier) above CCSD(T) at 100 highest saddles whose O–O is over 1.7 Å, by up to 49, but on average level with it at 292 shorter ones. So a barrier with a long O–O is probably too high, and its choice between two mechanisms with unlike O–O lengths is unreliable."}, {"for": ["H₂O₂, as an oxidant", "HO₂⁻, as an oxidant", "peracetic acid, as an oxidant", "H₂O₂ with F⁻, as an oxidant", "H₂SO₅, as an oxidant"], "about": "The products' complex is the lowest oxidised form that was found, which may lie further steps beyond the last saddle."}], "members": [{"member": "water", "note": "Associative.", "ωB97M-V": 160.2, "PBE0-D3(BJ)": 158.8, "r²SCAN-D4": 143.6, "LC-ωPBE-D3(BJ)": 159.3, "CCSD(T)": 174.1, "ωB97M-V in C-PCM": 168.0}, {"member": "OH⁻", "note": "Associative.", "ωB97M-V": 127.6, "PBE0-D3(BJ)": 120.6, "r²SCAN-D4": 117.4, "LC-ωPBE-D3(BJ)": 137.0, "CCSD(T)": 128.3, "ωB97M-V in C-PCM": 123.1}, {"member": "H₃O⁺ (hydrolysis)", "note": "Associative. Its record lists a doubt.", "PBE0-D3(BJ)": 184.3, "r²SCAN-D4": 169.9, "LC-ωPBE-D3(BJ)": 187.2, "CCSD(T)": 201.1, "ωB97M-V in C-PCM": 198.1}, {"member": "HF", "note": "Associative.", "ωB97M-V": 146.4, "PBE0-D3(BJ)": 144.9, "r²SCAN-D4": 131.0, "LC-ωPBE-D3(BJ)": 147.6, "CCSD(T)": 156.4, "ωB97M-V in C-PCM": 152.9}, {"member": "F⁻", "note": "Associative.", "ωB97M-V": 137.8, "PBE0-D3(BJ)": 138.8, "r²SCAN-D4": 121.2, "LC-ωPBE-D3(BJ)": 147.1, "CCSD(T)": 148.2, "ωB97M-V in C-PCM": 131.6}, {"member": "HF₂⁻", "note": "Associative. Its record lists a doubt.", "ωB97M-V": 116.7, "PBE0-D3(BJ)": 119.7, "r²SCAN-D4": 100.1, "LC-ωPBE-D3(BJ)": 127.7, "CCSD(T)": 125.9, "ωB97M-V in C-PCM": 117.3}, {"member": "two HF", "note": "Associative. Its zero leaves out the coming together of HF and HF from a dilute bath, whose free energy is +4 kJ/mol by ωB97M-V at 1 mol/L, from three waters round each. Its record lists a doubt.", "ωB97M-V": 132.7, "PBE0-D3(BJ)": 143.2, "r²SCAN-D4": 120.6, "LC-ωPBE-D3(BJ)": 142.0, "CCSD(T)": 143.4, "ωB97M-V in C-PCM": 142.8}, {"member": "HF with H₃O⁺", "note": "Associative. Its zero leaves out the coming together of HF and H₃O⁺ from a dilute bath, whose free energy is +21 kJ/mol by ωB97M-V at 1 mol/L, from three waters round each.", "ωB97M-V": 144.3, "PBE0-D3(BJ)": 148.7, "r²SCAN-D4": 135.0, "LC-ωPBE-D3(BJ)": 150.2, "ωB97M-V in C-PCM": 147.9}, {"member": "F⁻ with NH₄⁺", "note": "Associative. Its zero leaves out the coming together of F⁻ and NH₄⁺ from a dilute bath, whose free energy is −6 kJ/mol by ωB97M-V at 1 mol/L, from three waters round each.", "ωB97M-V": 147.6, "PBE0-D3(BJ)": 146.7, "r²SCAN-D4": 132.1, "LC-ωPBE-D3(BJ)": 155.8, "ωB97M-V in C-PCM": 141.6}, {"member": "H₃PO₄", "note": "Associative.", "ωB97M-V": 164.0, "PBE0-D3(BJ)": 156.8, "r²SCAN-D4": 145.2, "LC-ωPBE-D3(BJ)": 160.4, "ωB97M-V in C-PCM": 163.7}, {"member": "water, helped by NH₃", "note": "Associative.", "ωB97M-V": 136.8, "PBE0-D3(BJ)": 132.3, "r²SCAN-D4": 127.2, "LC-ωPBE-D3(BJ)": 146.8, "ωB97M-V in C-PCM": 135.5}, {"member": "water, helped by ethylenediamine", "note": "Associative.", "ωB97M-V": 131.3, "PBE0-D3(BJ)": 131.2, "r²SCAN-D4": 121.5, "LC-ωPBE-D3(BJ)": 138.0, "ωB97M-V in C-PCM": 138.4}, {"member": "OH⁻ with N(CH₃)₄⁺", "note": "Associative. Its zero leaves out the coming together of C₄H₁₂N⁺ and OH⁻ from a dilute bath, whose free energy is +6 kJ/mol by ωB97M-V at 1 mol/L, from three waters round each.", "ωB97M-V": 126.8, "PBE0-D3(BJ)": 119.9, "r²SCAN-D4": 118.4, "LC-ωPBE-D3(BJ)": 134.2, "ωB97M-V in C-PCM": 129.6}, {"member": "NH₂O⁻", "note": "Associative.", "ωB97M-V": 118.4, "PBE0-D3(BJ)": 113.9, "r²SCAN-D4": 105.0, "LC-ωPBE-D3(BJ)": 119.9, "CCSD(T)": 125.8, "ωB97M-V in C-PCM": 123.2}, {"member": "H₂O₂, as an oxidant", "note": "Oxidation in several steps.", "ωB97M-V": 135.3, "PBE0-D3(BJ)": 118.8, "r²SCAN-D4": 80.2, "LC-ωPBE-D3(BJ)": 159.0, "CCSD(T)": 132.9, "ωB97M-V in C-PCM": 134.2}, {"member": "HO₂⁻, as an oxidant", "note": "Oxidation in several steps. Its record lists a doubt.", "ωB97M-V": 121.7, "PBE0-D3(BJ)": 98.5, "r²SCAN-D4": 57.0, "LC-ωPBE-D3(BJ)": 149.3, "CCSD(T)": 95.3, "ωB97M-V in C-PCM": 117.9}, {"member": "peracetic acid, as an oxidant", "note": "Oxidation in several steps.", "ωB97M-V": 123.6, "PBE0-D3(BJ)": 113.3, "r²SCAN-D4": 73.9, "LC-ωPBE-D3(BJ)": 147.0, "ωB97M-V in C-PCM": 130.8}, {"member": "H₂O₂ with F⁻, as an oxidant", "note": "Oxidation in several steps. Its zero leaves out the coming together of F⁻ and H₂O₂ from a dilute bath, whose free energy is −6 kJ/mol by ωB97M-V at 1 mol/L, from three waters round each.", "ωB97M-V": 136.9, "LC-ωPBE-D3(BJ)": 167.1, "ωB97M-V in C-PCM": 132.4}, {"member": "H₂SO₅, as an oxidant", "note": "Oxidation in several steps. Its zero leaves out the coming together of HSO₅⁻ and H₃O⁺ from a dilute bath, whose free energy is +20 kJ/mol by ωB97M-V at 1 mol/L, from three waters round each.", "ωB97M-V": 134.1, "PBE0-D3(BJ)": 118.7, "r²SCAN-D4": 87.3, "LC-ωPBE-D3(BJ)": 151.8, "ωB97M-V in C-PCM": 131.8}]}, {"quantity": "the path's highest free energy above the separate reactants at 25 °C, in kJ/mol", "methods_and_checks": ["Each cluster is a free molecule, whose name gives the bond that breaks after a dash, or as atoms 1 and 2 of its SMILES, and one step's rate isn't a film's etch rate. The functionals' values are def2-TZVPD single points by PySCF 2.15.1, in SMD water unless another continuum is named, on B3LYP-D4's structures, which a learned potential proposed, and with B3LYP-D4's vibrations. Any CCSD(T) is Psi4 1.11's DLPNO, with MP2's correction to the basis limit and ωB97M-V's solvation. The separate reactants are the cluster alone, and the etchant with its waters, each at 1 mol/L but for water, which is pure. Every method's barrier is along the path whose top is the lowest found by ωB97M-V, though it may start from a minimum beside that path, and every method's highest free energy is on that same path, which needn't be the lowest by the other methods. These calculations missed their check against measurements. ωB97M-V's barriers are 13 kJ/mol (17%) off on average for molecules in water, and order 49 of 53 clearly different pairs rightly, but its differences are about as far off as the measured ones are large. Against films' etch rates it's 27 kJ/mol (30%) off for Si, Ge and their compounds, and 44 (54%) too low for metals' oxides. It orders only 24 of 35 clear pairs of films rightly, and wrongly makes nitride faster than silica in dilute HF, and Ge slower than Si in H₂O₂.", {"for": ["OH⁻", "H₃O⁺ (hydrolysis)", "water, helped by NH₃", "water, helped by ethylenediamine", "OH⁻ with N(CH₃)₄⁺"], "about": "Water's own path also runs in such a bath, so a barrier above water's doesn't mean that this etchant slows the step."}, {"for": ["H₃O⁺ (hydrolysis)"], "about": "H₃O⁺ has to stay beside the bond, and one of its own few waters attacks, so its barrier is probably higher than in a bath. "}, {"for": ["two HF", "HF with H₃O⁺", "F⁻ with NH₄⁺", "OH⁻ with N(CH₃)₄⁺", "H₂O₂ with F⁻, as an oxidant", "H₂SO₅, as an oxidant"], "about": "The etchant's parts start together, and the cost of bringing them together from a dilute bath is left out."}, {"for": ["H₂O₂, as an oxidant", "HO₂⁻, as an oxidant", "peracetic acid, as an oxidant", "H₂O₂ with F⁻, as an oxidant", "H₂SO₅, as an oxidant"], "about": "In our oxidations by peroxides, ωB97M-V is on average 14 kJ/mol (about 12% of the barrier) above CCSD(T) at 100 highest saddles whose O–O is over 1.7 Å, by up to 49, but on average level with it at 292 shorter ones. So a barrier with a long O–O is probably too high, and its choice between two mechanisms with unlike O–O lengths is unreliable."}, {"for": ["H₂O₂, as an oxidant", "HO₂⁻, as an oxidant", "peracetic acid, as an oxidant", "H₂O₂ with F⁻, as an oxidant", "H₂SO₅, as an oxidant"], "about": "The products' complex is the lowest oxidised form that was found, which may lie further steps beyond the last saddle."}], "members": [{"member": "water", "ωB97M-V": 160.2, "PBE0-D3(BJ)": 158.8, "r²SCAN-D4": 143.6, "LC-ωPBE-D3(BJ)": 159.3, "CCSD(T)": 174.1, "ωB97M-V in C-PCM": 168.0}, {"member": "OH⁻", "ωB97M-V": 89.4, "PBE0-D3(BJ)": 91.2, "r²SCAN-D4": 82.9, "LC-ωPBE-D3(BJ)": 105.7, "CCSD(T)": 92.1, "ωB97M-V in C-PCM": 79.5}, {"member": "H₃O⁺ (hydrolysis)", "PBE0-D3(BJ)": 184.3, "r²SCAN-D4": 169.9, "LC-ωPBE-D3(BJ)": 187.2, "CCSD(T)": 201.1, "ωB97M-V in C-PCM": 198.1}, {"member": "HF", "ωB97M-V": 146.4, "PBE0-D3(BJ)": 144.9, "r²SCAN-D4": 131.0, "LC-ωPBE-D3(BJ)": 147.6, "CCSD(T)": 156.4, "ωB97M-V in C-PCM": 152.9}, {"member": "F⁻", "ωB97M-V": 137.8, "PBE0-D3(BJ)": 138.8, "r²SCAN-D4": 121.2, "LC-ωPBE-D3(BJ)": 147.1, "CCSD(T)": 148.2, "ωB97M-V in C-PCM": 128.3}, {"member": "HF₂⁻", "ωB97M-V": 116.7, "PBE0-D3(BJ)": 119.7, "r²SCAN-D4": 100.1, "LC-ωPBE-D3(BJ)": 127.7, "CCSD(T)": 125.9, "ωB97M-V in C-PCM": 117.3}, {"member": "two HF", "ωB97M-V": 132.7, "PBE0-D3(BJ)": 143.2, "r²SCAN-D4": 120.6, "LC-ωPBE-D3(BJ)": 142.0, "CCSD(T)": 143.4, "ωB97M-V in C-PCM": 142.8}, {"member": "HF with H₃O⁺", "ωB97M-V": 144.3, "PBE0-D3(BJ)": 148.7, "r²SCAN-D4": 135.0, "LC-ωPBE-D3(BJ)": 150.2, "ωB97M-V in C-PCM": 147.9}, {"member": "F⁻ with NH₄⁺", "ωB97M-V": 147.6, "PBE0-D3(BJ)": 146.7, "r²SCAN-D4": 132.1, "LC-ωPBE-D3(BJ)": 155.8, "ωB97M-V in C-PCM": 141.6}, {"member": "H₃PO₄", "ωB97M-V": 164.0, "PBE0-D3(BJ)": 156.8, "r²SCAN-D4": 145.2, "LC-ωPBE-D3(BJ)": 160.4, "ωB97M-V in C-PCM": 163.7}, {"member": "water, helped by NH₃", "ωB97M-V": 130.7, "PBE0-D3(BJ)": 124.1, "r²SCAN-D4": 118.2, "LC-ωPBE-D3(BJ)": 139.7, "ωB97M-V in C-PCM": 133.0}, {"member": "water, helped by ethylenediamine", "ωB97M-V": 117.6, "PBE0-D3(BJ)": 115.0, "r²SCAN-D4": 104.2, "LC-ωPBE-D3(BJ)": 123.0, "ωB97M-V in C-PCM": 123.0}, {"member": "OH⁻ with N(CH₃)₄⁺", "ωB97M-V": 84.9, "PBE0-D3(BJ)": 86.3, "r²SCAN-D4": 82.5, "LC-ωPBE-D3(BJ)": 98.8, "ωB97M-V in C-PCM": 77.2}, {"member": "NH₂O⁻", "ωB97M-V": 80.4, "PBE0-D3(BJ)": 83.0, "r²SCAN-D4": 71.4, "LC-ωPBE-D3(BJ)": 86.3, "CCSD(T)": 92.2, "ωB97M-V in C-PCM": 76.2}, {"member": "H₂O₂, as an oxidant", "ωB97M-V": 135.3, "PBE0-D3(BJ)": 118.8, "r²SCAN-D4": 80.2, "LC-ωPBE-D3(BJ)": 159.0, "CCSD(T)": 132.9, "ωB97M-V in C-PCM": 134.2}, {"member": "HO₂⁻, as an oxidant", "ωB97M-V": 102.6, "PBE0-D3(BJ)": 85.3, "r²SCAN-D4": 38.6, "LC-ωPBE-D3(BJ)": 134.7, "CCSD(T)": 81.8, "ωB97M-V in C-PCM": 92.9}, {"member": "peracetic acid, as an oxidant", "ωB97M-V": 123.6, "PBE0-D3(BJ)": 113.3, "r²SCAN-D4": 73.9, "LC-ωPBE-D3(BJ)": 147.0, "ωB97M-V in C-PCM": 130.8}, {"member": "H₂O₂ with F⁻, as an oxidant", "ωB97M-V": 136.9, "LC-ωPBE-D3(BJ)": 167.1, "ωB97M-V in C-PCM": 132.4}, {"member": "H₂SO₅, as an oxidant", "ωB97M-V": 134.1, "PBE0-D3(BJ)": 118.7, "r²SCAN-D4": 87.3, "LC-ωPBE-D3(BJ)": 151.8, "ωB97M-V in C-PCM": 131.8}]}, {"quantity": "the free energy of the whole reaction with the neutral reagent, between separate molecules with no explicit water at 25 °C, in kJ/mol", "methods_and_checks": ["Each cluster is a free molecule, whose name gives the bond that breaks after a dash, or as atoms 1 and 2 of its SMILES, and one step's rate isn't a film's etch rate. The functionals' values are def2-TZVPD single points by PySCF 2.15.1, in SMD water unless another continuum is named, on B3LYP-D4's structures, which a learned potential proposed, and with B3LYP-D4's vibrations. Any CCSD(T) is Psi4 1.11's DLPNO, with MP2's correction to the basis limit and ωB97M-V's solvation. The separate reactants are the cluster alone, and the etchant with its waters, each at 1 mol/L but for water, which is pure.", "Against eight measured equilibria, ωB97M-V's net reactions are 28 kJ/mol (109%) too favourable for the four in which HF replaces a borate's OH, and 6 (47%) off on average for the rest.", {"for": ["HF"], "about": "Against the NBS tables (Wagman et al., J. Phys. Chem. Ref. Data 11, Suppl. 2, 1982), ωB97M-V in SMD hydrates a lone HF 14 kJ/mol (43%) too weakly, and a water 4 kJ/mol (16%) too strongly, which by itself makes the side with HF too high."}], "members": [{"member": "water", "ωB97M-V": -88.8, "PBE0-D3(BJ)": -83.5, "r²SCAN-D4": -93.7, "LC-ωPBE-D3(BJ)": -82.4, "CCSD(T)": -90.6, "ωB97M-V in C-PCM": -95.6}, {"member": "HF", "ωB97M-V": -108.7, "PBE0-D3(BJ)": -102.5, "r²SCAN-D4": -116.5, "LC-ωPBE-D3(BJ)": -100.4, "CCSD(T)": -113.0, "ωB97M-V in C-PCM": -112.9}, {"member": "H₃PO₄", "ωB97M-V": -67.0, "PBE0-D3(BJ)": -62.4, "r²SCAN-D4": -71.5, "LC-ωPBE-D3(BJ)": -62.5, "CCSD(T)": -71.3, "ωB97M-V in C-PCM": -72.9}, {"member": "H₂O₂, as an oxidant", "ωB97M-V": -296.0, "PBE0-D3(BJ)": -288.9, "r²SCAN-D4": -293.0, "LC-ωPBE-D3(BJ)": -292.7, "CCSD(T)": -306.1, "ωB97M-V in C-PCM": -298.4}, {"member": "peracetic acid, as an oxidant", "ωB97M-V": -299.4, "PBE0-D3(BJ)": -289.9, "r²SCAN-D4": -286.9, "LC-ωPBE-D3(BJ)": -297.1, "CCSD(T)": -306.7, "ωB97M-V in C-PCM": -299.8}, {"member": "H₂SO₅, as an oxidant", "ωB97M-V": -318.2, "PBE0-D3(BJ)": -310.9, "r²SCAN-D4": -307.6, "LC-ωPBE-D3(BJ)": -318.4, "CCSD(T)": -325.9, "ωB97M-V in C-PCM": -319.6}], "agreement": {"margin": 4.0, "all methods": {"on_each_member's_sign": {"agree": 6, "disagree": 0}, "on_each_pair's_order": {"agree": 14, "disagree": 1}}, "PBE0-D3(BJ) against ωB97M-V": {"on_each_member's_sign": {"agree": 6, "disagree": 0}, "on_each_pair's_order": {"agree": 14, "disagree": 0, "too_close_to_tell": 1}, "mean_difference": 6.67, "mean_absolute_difference_as_percent_of_the_mean_size": 3.4, "mean_absolute_difference_in_changes_between_members_as_percent_of_their_mean_size": 1.5}, "r²SCAN-D4 against ωB97M-V": {"on_each_member's_sign": {"agree": 6, "disagree": 0}, "on_each_pair's_order": {"agree": 14, "disagree": 0, "too_close_to_tell": 1}, "mean_difference": 1.48, "mean_absolute_difference_as_percent_of_the_mean_size": 3.7, "mean_absolute_difference_in_changes_between_members_as_percent_of_their_mean_size": 7.5}, "LC-ωPBE-D3(BJ) against ωB97M-V": {"on_each_member's_sign": {"agree": 6, "disagree": 0}, "on_each_pair's_order": {"agree": 14, "disagree": 0, "too_close_to_tell": 1}, "mean_difference": 4.1, "mean_absolute_difference_as_percent_of_the_mean_size": 2.1, "mean_absolute_difference_in_changes_between_members_as_percent_of_their_mean_size": 2.7}, "CCSD(T) against ωB97M-V": {"on_each_member's_sign": {"agree": 6, "disagree": 0}, "on_each_pair's_order": {"agree": 14, "disagree": 0, "too_close_to_tell": 1}, "mean_difference": -5.92, "mean_absolute_difference_as_percent_of_the_mean_size": 3.0, "mean_absolute_difference_in_changes_between_members_as_percent_of_their_mean_size": 2.6}, "ωB97M-V in C-PCM against ωB97M-V": {"on_each_member's_sign": {"agree": 6, "disagree": 0}, "on_each_pair's_order": {"agree": 14, "disagree": 0, "too_close_to_tell": 1}, "mean_difference": -3.52, "mean_absolute_difference_as_percent_of_the_mean_size": 1.8, "mean_absolute_difference_in_changes_between_members_as_percent_of_their_mean_size": 2.3}}}]}